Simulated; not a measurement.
{"formula": "Cs4Hf3Se14", "space_group": "C2/c", "property": "orbital make-up of the electronic states", "method": {"name": "r²SCAN+rVV10, with Löwdin's projections of the states", "program": "our DFT code", "known_error": "In our tests on 61 crystals, our DFT code and VASP agreed within 0.05 eV on a centre and 1 point on a share nine times in ten, but another choice of orbitals often changes a share by 10 to 60% of itself, and typically moves a centre by 0.1 eV, or by 0.3 for an early metal's d and 0.7 for a metal's p."}, "notes": ["Our DFT code projects the states on free atoms' orbitals, made orthogonal by Löwdin's method, and our own script averages over energy, so counts and shares are approximate.", "A shell's centre is the mean energy of the middle 80% of its filled states, over all its element's atoms, and its marks are the means around their 10% and 90% points. Its count includes its share of the bonds, so a formally empty shell has one too.", "Energies are from the valence-band top, and states are counted down to −17 eV. A shell may have gaps between its marks, so its centre is a mean and needn't be a level. Weight in a distant band can pull a mark far out, and the centre too.", "The shares of the highest filled and the lowest empty state are means over any states that are degenerate with them. Those within 0.3 eV can differ, since a flatter band nearby can outweigh that state.", "The rest of the states lies in shells that aren't named, such as most elements' outer s, or in no orbital, as between the atoms. Most metals' empty p shells aren't projected on, so their neighbours' counts and shares take in part of that weight.", "The empty d shell of Cs isn't projected on, so the other atoms' shares take in part of that weight.", "These states are calculated without spin–orbit coupling, which would split Cs 5p, Hf 5d and Se 4p.", "The remaining notes are on the crystal's structure and ground state.", "The gap in r²SCAN+rVV10 is typically 20 to 30% too narrow, by our tests."], "values": {"filled_shells": {"Cs 5p": {"electrons_per_atom": 6.0, "centre_eV": -7.95, "lower_mark_eV": -8.1, "upper_mark_eV": -7.7}, "Hf 5d": {"electrons_per_atom": 2.8, "centre_eV": null, "lower_mark_eV": null, "upper_mark_eV": -0.8}, "Se 4p": {"electrons_per_atom": 4.5, "centre_eV": -2.26, "lower_mark_eV": -4.9, "upper_mark_eV": -0.4}}, "shares_within_0.3_eV_of_the_valence_band_top_percent": {"Se 4p": 92, "Hf 5d": 5, "the rest": 3}, "shares_within_0.3_eV_of_the_conduction_band_bottom_percent": {"Se 4p": 60, "Hf 5d": 27, "the rest": 12}, "shares_of_the_highest_filled_state_percent": {"Se 4p": 96, "Hf 5d": 2, "the rest": 3}, "shares_of_the_lowest_empty_state_percent": {"Se 4p": 81, "Hf 5d": 5, "the rest": 14}}, "structure": {"cell": {"a": 22.547, "b": 8.845, "c": 14.328, "beta": 111.35}, "sites": [["Cs", "8f", 0.0615, 0.249, 0.1536], ["Cs", "8f", 0.2036, 0.322, 0.6098], ["Hf", "4e", 0, 0.7424, 0.25], ["Hf", "8f", 0.1677, 0.2528, 0.9145], ["Se", "8f", 0.0404, 0.3373, 0.6013], ["Se", "8f", 0.0634, 0.0919, 0.922], ["Se", "8f", 0.0804, 0.4816, 0.8692], ["Se", "8f", 0.1018, 0.1452, 0.7179], ["Se", "8f", 0.1472, 0.0501, 0.3962], ["Se", "8f", 0.1759, 0.4834, 0.3362], ["Se", "8f", 0.2184, 0.7177, 0.6041]], "relaxed_in": "r²SCAN+rVV10", "starting_structure": "a measured one from the Crystallography Open Database"}, "ground_state": {"method": "r²SCAN+rVV10", "program": "our DFT code", "energy_above_hull_meV_per_atom": 0, "magnetic_order": "none"}, "notes_on_the_results": {"notes": ["Part of Hf 5d lies far down, among the s bands, which pull its lower mark down to −10.9 eV, and can pull its centre too, which comes out at −2.99 eV, so neither is given as a value.", "The highest energy at which Cs 5p holds most of the states is −7.78 eV, and the next band begins 2.80 eV above that."]}, "run_times": {"this_property": ["Our DFT code, r²SCAN+rVV10 single point with density of states (42 atoms, 3×3×3 k-mesh, 245-point k-mesh for the density of states): 13 min on 16 vCPUs (Intel Xeon)."]}}